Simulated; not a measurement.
{"formula": "CHN5O3", "space_group": "Cc", "property": "band gap", "method": {"name": "HSE06, without phonons or spin–orbit coupling, but for the values that name the coupling", "program": "dft", "known_error": "In our tests on crystals of molecules or rare-gas atoms, HSE06's gap was 2 to 4.6 eV narrower than our G₀W₀'s and 3.8 narrower than one measured band gap, though 0.3 above one edge of absorption."}, "notes": ["HSE06's band edges were sought on its k-mesh, at points where the ground state's bands lie at or near their edges, and where its own levels pointed to a narrower gap. So a place that symmetry doesn't fix is usually taken from those bands, and is only rough.", "Coordinates of k are in the reciprocal axes of the conventional cell."], "values": {"band_gap_eV": 4.65, "gap_type": "indirect", "valence_top_at": "near k = (0.46, 0, 0.24)", "conduction_bottom_at": "near k = (0.81, 0, −0.21)", "least_direct_gap_eV": 4.68, "least_direct_gap_at": "zone-boundary point k = (0, 1, 0)", "band_gap_with_spin_orbit_eV": 4.64}, "structure": {"cell": {"a": 7.875, "b": 8.96, "c": 6.082, "beta": 99.42}, "sites": [["C", "4a", 0, 0.1403, 0], ["H", "4a", 0.0238, 0.3809, 0.2814], ["N", "4a", 0.1802, 0.13, 0.9855], ["N", "4a", 0.2451, 0.399, 0.4515], ["N", "4a", 0.2659, 0.2809, 0.5833], ["N", "4a", 0.3856, 0.4538, 0.3943], ["N", "4a", 0.4322, 0.2542, 0.6141], ["O", "4a", 0.0925, 0.4593, 0.3812], ["O", "4a", 0.2244, 0.027, 0.8769], ["O", "4a", 0.274, 0.2263, 0.0809]], "relaxed_in": "r²SCAN+rVV10", "starting_structure": "a measured one from the Crystallography Open Database"}, "ground_state": {"method": "r²SCAN+rVV10", "program": "dft", "energy_above_hull_meV_per_atom": 694, "band_gap_eV": 3.42, "magnetic_order": "none"}, "notes_on_the_results": {"notes": ["The gap with spin–orbit coupling is HSE06's, less the 0.01 eV that the coupling takes from the gap in r²SCAN on this structure.", "The remaining notes are on the crystal's structure and ground state.", "Its volume ends 6% smaller than in the measured structure from which it began. The calculation leaves out thermal and zero-point expansion."]}, "run_times": {"this_property": ["HSE06 single point with band energies (20 atoms, 30 k-points, bands at 6 k-points): 22 s on 16 vCPUs (AMD EPYC).", "r²SCAN single point (20 atoms, 45 k-points): 11 s on 4 vCPUs (AMD EPYC).", "r²SCAN single point (20 atoms, 180 k-points): 12 s on 16 vCPUs (AMD EPYC).", "r²SCAN single point with band energies, 2 runs (20 atoms, 45 k-points): 9 s (bands at 49 k-points) and 13 s (bands at 102 k-points) on 16 vCPUs (AMD EPYC).", "r²SCAN single point with band energies (20 atoms, 45 k-points, bands at 15 k-points): 13 s on 4 vCPUs (AMD EPYC).", "r²SCAN+SOC single point with band energies (20 atoms, 45 k-points, with a search for the band edges over many further k-points): 33 s on 16 vCPUs (AMD EPYC).", "Together these used 25 vCPU-minutes.", "Of these, the runs added for a study of the band edges with spin–orbit coupling (methods run: r²SCAN, r²SCAN+SOC) used 19 vCPU-minutes.", "A calculation may also rest on runs that weren't added for it."]}}